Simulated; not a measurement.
{"material": "amorphous Dy₀.₉Zr₀.₁O₁.₅₅ on GaN", "family": "amorphous insulators on GaN and silicon carbide", "design": {"channel": "GaN", "host": "Dy", "guest": "Zr", "share": 0.1, "nitrogen": 0}, "what": "band alignment of amorphous Dy₀.₉Zr₀.₁O₁.₅₅ on GaN(0001)", "method": "The line-up is the mean of 10 stacks in r²SCAN, and the insulator's edges are the median of 6 vibrating cells in dielectric-dependent PBE0. All were quenched with the learned potential PET-MAD. The channel's edges are HSE06's, with spin–orbit coupling. The code is our DFT code, but for the channel's lattice and spin–orbit shift and the permittivity, which are VASP's. The interfaces are abrupt, with no interlayer. A stack has a gap if r²SCAN gives it over 0.3 eV at its one k-point. The others are averaged in, and the barriers are unsound if they are the majority. The optical permittivity is from r²SCAN in VASP.", "check_against_measurements": {"summary": "Barriers for holes were compared with 18 photoemission values from three groups, mostly of simple oxides on GaN. A change of insulator within one group's values was 0.63 eV off, against 1.03 eV for predicting no change, but among the metal oxides alone it was hardly better than predicting no change. Barriers for electrons failed the same check (1.6 eV off, no better than no change), and oxynitrides, the interface's own dipole and the other properties are unchecked.", "properties": {"barrier for holes": {"bar": "missed, with an error in a change of 0.63 eV, where 0.5 was allowed and predicting no change gives 1.03", "least_change_taken_as_resolved": "0.65 eV"}}, "failed": {"barrier for electrons": "an error in a change of 1.63 eV, against a bar of 0.50 and 1.60 for predicting no change"}}, "known_limit": "Against 12 measured cases on GaN and SiC, ten of this method's conduction edges were within about 0.8 eV, as often high as low. MgO's was about 3 eV too low, and that of an oxide of Al and Ti 1.5 eV too high. So a change in the barrier for electrons between insulators was no better than predicting none. Where our DFT code holds a lanthanide's 4f shell in the core, it uses pslibrary's PAW files with an added f projector. That projector was set by agreement with VASP, so a repeat in VASP isn't wholly independent.", "caveats": ["The learned potential treated Dy as Y. DFT has Dy with its 4f shell in the core, so the edges leave out any 4f levels.", "By our own rule, a cell is partly crystallised if its cations' strongest Bragg peak is over half a perfect crystal's. Glassy ones have 0.15 to 0.4 of it, and some lie between.", "The hybrid's gaps of these glasses can miss those of real films by about 2 eV either way. Silica's is 9.9 eV against a measured 8.9 (Afanas'ev and Stesmans, 2000), and MgO's barriers on GaN are 2.3 eV for holes and 0.1 for electrons, against a measured 1.2 and 2.8 (Supardan and colleagues, 2019)."], "percent_of_stacks_with_a_gap": 100.0, "channel_gap_ev": 3.154, "values": {"electron_barrier_ev": 1.118, "hole_barrier_ev": 1.068, "insulator_gap_ev": 5.34, "density_g_cm3": 7.903, "optical_permittivity": 3.871}, "standard_errors_of_sampling": {"electron_barrier_ev": 0.17, "hole_barrier_ev": 0.106, "insulator_gap_ev": 0.162, "density_g_cm3": 0.043, "optical_permittivity": 0.019}, "partly_crystallised_but_counted_with_the_rest": {"stacks": "1 of 10", "cells_of_the_glass": "1 of 6"}, "definitions": "The barrier for holes is the channel's valence edge less the insulator's, and that for electrons is the insulator's conduction edge less the channel's. By our own rule, the glass's valence edge passes over one filled level for every 20 anions, which in oxides usually puts it 0.2 to 0.7 eV under the highest, and with nitrogen can put it further. Its conduction edge passes over up to as many empty levels that are spread over fewer than ten atoms.", "run_times": ["r²SCAN and HSE06 on the channel's crystal in our DFT code (4 atoms): 11 s on 16 vCPUs (Intel Xeon).", "melt, quench and vibrations of the glass with PET-MAD, 6 runs (97 atoms): 783 to 2,592 s each on 4 vCPUs (AMD EPYC, Intel Xeon).", "r²SCAN relaxation of the glass in our DFT code, 6 runs (97 atoms): 137 to 662 s each on 16 vCPUs (AMD EPYC, Intel Xeon).", "levels of the glass in our DFT code, once with HSE06 and twice with dielectric-dependent PBE0, 6 runs (97 atoms): 318 to 1,573 s each on 16 vCPUs (Intel Xeon).", "melt and quench of the insulator on the channel with PET-MAD, 10 runs (279 atoms): 537 to 4,235 s each on 16 vCPUs (AMD EPYC, Intel Xeon).", "r²SCAN relaxation of the stack in our DFT code, 10 runs (369 atoms): 429 to 1,408 s each on 16 vCPUs (Intel Xeon)."]}